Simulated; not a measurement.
{"formula": "Zn2P2S6", "space_group": "C2/m", "property": "band gap", "method": {"name": "HSE06, without phonons or spin–orbit coupling, but for the values that name the coupling", "program": "dft", "known_error": "In our tests on 150 semiconductors to which it gave 1 to 4 eV, HSE06 missed the measured gap by 0.3 eV on average, and was up to about 1 eV too narrow in ionic ones."}, "notes": ["HSE06's band edges were sought on its k-mesh, at points where the ground state's bands lie at or near their edges, and where its own levels pointed to a narrower gap. So a place that symmetry doesn't fix is usually taken from those bands, and is only rough.", "Coordinates of k are in the reciprocal axes of the conventional cell."], "structure": {"cell": {"a": 5.945, "b": 10.297, "c": 6.757, "beta": 106.93}, "sites": [["Zn", "4g", 0, 0.1674, 0], ["P", "4i", 0.4434, 0, 0.8303], ["S", "4i", 0.2505, 0, 0.2462], ["S", "8j", 0.2474, 0.3345, 0.2474]], "relaxed_in": "r²SCAN+rVV10", "starting_structure": "a calculated one from the Materials Project"}, "values": {"band_gap_eV": 3.18, "gap_type": "indirect", "valence_top_at": "near k = (0.33, 1, −0.4)", "conduction_bottom_at": "Γ", "least_direct_gap_eV": 3.57, "least_direct_gap_at": "near k = (0.27, 1, −0.32)", "band_gap_with_spin_orbit_eV": 3.18}, "measured": ["Measured: band gap 3.5 eV.", "Measured: optical gap 3.3 eV (taking the gap as direct, at room temperature, from a Tauc plot of absorption, on a single crystal)."], "ground_state": {"method": "r²SCAN+rVV10", "program": "dft", "energy_above_hull_meV_per_atom": 0, "band_gap_eV": 2.51, "magnetic_order": "none"}, "notes_on_the_results": {"notes": ["Spin–orbit coupling doesn't change the gap in r²SCAN on this structure, and so is taken not to change HSE06's."]}, "run_times": {"this_property": ["HSE06 single point with band energies (10 atoms, 48 k-points, bands at 6 k-points): 44 s on 16 vCPUs (AMD EPYC).", "r²SCAN single point, 2 runs (10 atoms): 3 s (48 k-points) and 8 s (192 k-points) on 4 vCPUs (AMD EPYC).", "r²SCAN single point with band energies (10 atoms, 48 k-points, bands at 119 k-points): 4 s on 16 vCPUs (AMD EPYC).", "r²SCAN single point with band energies, 2 runs (10 atoms, 48 k-points): 6 s (bands at 58 k-points) and 6 s (bands at 54 k-points) on 4 vCPUs (AMD EPYC).", "r²SCAN+SOC single point with band energies (10 atoms, 48 k-points, with a search for the band edges): 96 s on 16 vCPUs (AMD EPYC).", "Together these used 40 vCPU-minutes.", "Of these, the runs added for a study of the band edges with spin–orbit coupling used 28 vCPU-minutes."]}}